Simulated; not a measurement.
{"material": "amorphous Ge₁₄Te₇₈Se₈", "nominal_atomic_percent": {"Ge": 14.0, "Se": 8.0, "Te": 78.0}, "how_its_cells_were_made": "A learned potential (a NEP) cooled 6 melts of about 100 atoms (starting temperature 1200 K) at 0.7 K/ps, under 0.3 GPa, and another, PET-MAD, annealed them. VASP, in r²SCAN+rVV10 without spin, then relaxed each glass's atoms and volume at 0 K. The melts were cooled under a load, which was chosen to bring six trial glasses near their measured densities. So fast a quench leaves more disorder than a real glass has, and the composition may really crystallise or unmix.", "cell": "Number 1 of 6. One cell's values scatter about the glass's.", "atoms_in_the_cell": {"Ge": 14, "Se": 8, "Te": 78}, "structure": {"method": "A learned potential's quench, last relaxed in r²SCAN+rVV10 by our DFT code.", "cubic_cell_side_angstrom": 15.266, "positions_angstrom": {"Ge": [[14.14, 5.91, 8.46], [8.59, 7.06, 13.08], [10.26, 0.15, 13.38], [14.59, 13.31, 2.4], [10.31, 2.01, 1.52], [10.59, 13.06, 1.68], [2.22, 7.11, 10.45], [6.25, 10.16, 12.91], [12.08, 6.71, 10.87], [2.45, 10.81, 11.2], [1.21, 5.41, 0.75], [12.94, 4.42, 1.15], [11.82, 6.68, 14.56], [4.35, 6.89, 2.19]], "Se": [[12.03, 4.32, 14.2], [9.63, 7.31, 15.21], [8.13, 8.97, 11.79], [13.68, 4.92, 10.58], [3.56, 5.15, 0.69], [11.47, 3.61, 2.84], [13.02, 6.82, 1.36], [0.92, 8.98, 11.17]], "Te": [[7.9, 5.74, 4.62], [14.14, 11.77, 0.31], [4.07, 1.97, 1.51], [8.71, 12.0, 3.43], [11.54, 1.14, 7.43], [13.54, 4.59, 6.28], [5.07, 12.09, 5.37], [7.89, 6.26, 8.51], [1.4, 6.53, 8.03], [6.94, 1.53, 3.79], [10.69, 14.41, 9.23], [7.53, 10.96, 7.89], [7.32, 1.61, 9.99], [3.32, 13.68, 6.81], [4.66, 10.77, 9.74], [9.34, 2.59, 6.6], [15.25, 3.24, 1.53], [12.02, 0.79, 15.24], [4.33, 13.69, 13.06], [11.14, 8.78, 4.91], [11.18, 12.2, 7.43], [3.01, 6.46, 4.41], [9.91, 10.52, 9.2], [10.82, 1.6, 11.27], [14.26, 12.69, 6.22], [1.33, 2.57, 8.84], [6.39, 5.85, 13.9], [9.97, 5.33, 11.67], [0.65, 6.87, 2.94], [4.36, 2.07, 14.03], [0.31, 6.38, 13.8], [3.53, 9.8, 5.17], [11.74, 10.54, 1.13], [7.37, 12.97, 12.82], [9.43, 0.29, 3.28], [13.38, 9.92, 3.71], [4.95, 7.95, 6.73], [7.22, 15.15, 6.17], [6.8, 5.89, 2.13], [7.6, 12.42, 0.41], [2.77, 13.06, 1.56], [0.9, 3.61, 5.8], [4.8, 7.7, 10.33], [4.42, 13.64, 9.4], [0.97, 9.29, 1.69], [10.22, 5.04, 7.66], [13.7, 1.12, 11.29], [12.48, 7.94, 8.55], [6.11, 4.38, 6.41], [4.6, 7.84, 13.17], [6.95, 9.72, 0.27], [1.02, 12.71, 10.06], [14.61, 8.63, 5.95], [7.79, 0.56, 14.23], [6.74, 4.45, 10.42], [13.89, 14.19, 12.96], [0.87, 14.98, 1.09], [7.51, 8.73, 6.08], [5.35, 1.57, 7.8], [0.2, 0.02, 7.61], [3.92, 9.24, 1.01], [4.14, 3.88, 9.31], [1.7, 0.75, 11.03], [12.63, 8.39, 12.79], [7.51, 14.1, 9.03], [8.38, 3.05, 0.12], [9.34, 9.33, 2.92], [10.36, 12.95, 12.69], [1.12, 12.63, 4.24], [4.95, 14.82, 2.54], [4.18, 2.64, 5.16], [0.15, 10.65, 7.79], [13.79, 12.16, 11.07], [0.67, 0.95, 5.03], [12.46, 14.07, 3.6], [2.83, 11.5, 13.71], [2.02, 5.03, 12.06], [1.61, 2.03, 13.45]]}}, "density": {"method": "The volume that VASP's r²SCAN+rVV10 gave after the learned potential's quench.", "known_error": "It was about 4% under the measured density in 32 chalcogenide glasses and films.", "g_per_cm3": 5.41}, "thermal_conductivity": {"method": "Calculated by the harmonic theory of Allen and Feldman, in r²SCAN+rVV10 without spin, by our plane-wave PAW DFT code. That relaxed the cell's atoms again at its volume, to 0.003 eV/Å, and found its force constants by perturbation theory, at 300 eV and Γ. They were interpolated to 4×4×4 wavevectors. The long-ranged forces of the Born charges are left out in this cell, where the filled and empty levels at that k-point, which may be a defect's, lie within 0.5 eV, and the levels there are smeared by 0.05 eV. A mode's diffusivity sums its couplings to the others by the heat flux, and we gave that sum's delta function a Gaussian's standard deviation of 0.26 meV, which is four spacings of the lower half of the modes. The modes have Bose–Einstein statistics, and the structure is frozen at every temperature. Anharmonicity, the long free paths of sound waves, any electrons' heat and a film's interfaces are left out.", "known_error": "It usually reads low, and it failed its check on changes. For about 35 chalcogenide glasses and films at room temperature, it gave a median of about 0.75 of the measured value, and 0.6 to 1.15 for eight in ten. Most bulk selenides read about 0.7, as did Ge₂Sb₂Te₅, the best-measured film, while one laboratory's films and two Te-rich glasses mostly read high. It followed the changes among bulk Ge–Ga–Se glasses, but among like tellurides it did worse than assuming none. Other temperatures are unchecked, and many such glasses soften or crystallise below 600 K.", "cautions": ["Some of these results are doubtful; see the notes after them."], "at_300_k_w_per_m_k": 0.134, "along_x_y_and_z_at_300_k_w_per_m_k": [0.153, 0.127, 0.121], "by_temperature_w_per_m_k": {"100 K": 0.127, "150 K": 0.131, "200 K": 0.132, "250 K": 0.133, "300 K": 0.134, "400 K": 0.134, "500 K": 0.134, "600 K": 0.134}, "notes_on_the_results": {"cautions": ["In this cell, some interpolated modes away from Γ are imaginary, and are left out."]}}, "run_times": ["r²SCAN+rVV10 relaxation, perturbation theory and Allen–Feldman sums in our DFT code (100 atoms): 3,876 s on 16 vCPUs (AMD EPYC)."]}